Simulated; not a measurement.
{"formula": "BaCd2SbP", "space_group": "P3m1", "property": "optical response and colour of a metal", "method": {"name": "r²SCAN+rVV10", "program": "dft", "known_error": "In our tests on 21 metals, its reflectance near 633 nm missed the measured one by 4 percentage points in the median, but by 19 to 28 in copper, TiN and AuAl₂, and in an earlier test by 38 in VN."}, "notes": ["The spectrum is that of independent particles, without local fields or spin–orbit coupling. The free electrons' damping isn't calculated, but taken as 0.1 eV. The transitions between bands are smeared by 0.1 eV, and their lifetimes, which would smooth peaks and dips, are left out.", "A reflectance is a flat surface's at normal incidence, and the colour is that of its mirror reflection in daylight. They and ε are means over polarisations. The film is free-standing and has that mean ε, and the sunlight is AM1.5G. The sphere is far smaller than the wavelength, and a value for a range is a mean over photon energy."], "caution": "Some of these results are doubtful; see the notes after them.", "values": {"unscreened_plasma_energy_of_free_electrons_eV": null, "polarisation_of_plasmon_and_onset": "none, as they are those of the mean ε", "lowest_plasmon_eV": null, "interband_onset_eV": null, "reflectance_percent": {"450 nm": 41, "550 nm": 41, "633 nm": 42, "650 nm": 42}, "permittivity_at_633_nm": {"ε1": 20, "ε2": 8.5}, "interband_ε2": {"0.5 eV": 1.5, "0.75 eV": 2.3, "1 eV": 1.9, "1.25 eV": 1.7, "1.5 eV": 2.2, "2 eV": 9.9, "3 eV": 14, "5 eV": 11}, "colour_CIELAB": {"L*": 71, "a*": 2, "b*": 1, "C*": 2}, "sunlight_absorbed_by_an_opaque_piece_percent": 62, "daylight_through_a_10_nm_film_percent": 31, "width_of_hyperbolic_range_eV": 0.0, "absorption_of_a_small_sphere_in_water_um2_per_um3": {"400 to 700 nm": 7.1, "700 to 1350 nm": 0.92}, "mean_interband_ε2_from_800_to_2500_nm": 2.0}, "structure": {"cell": {"a": 4.601, "c": 7.83}, "sites": [["Ba", "1a", 0, 0, 0], ["Cd", "1b", "1/3", "2/3", 0.3403], ["Cd", "1c", "2/3", "1/3", 0.5935], ["Sb", "1b", "1/3", "2/3", 0.7167], ["P", "1c", "2/3", "1/3", 0.2437]], "relaxed_in": "r²SCAN+rVV10", "starting_structure": "a calculated one from the Open Quantum Materials Database"}, "ground_state": {"method": "r²SCAN+rVV10", "program": "dft", "energy_above_hull_meV_per_atom": 35, "magnetic_order": "none"}, "notes_on_the_results": {"notes": ["In this method it is a semimetal, whose few free carriers depend on how the Fermi level is smeared. Their plasma energy comes out about 0.2 eV, which is too rough to count as a value, and the plasmon gets none either.", "Up to 8 eV, the mean ε₂ of the transitions between bands has local peaks of 2.4 at 0.8 eV and 18 at 3.3 eV. It is already over 1 at 0.3 eV, the lowest energy that is looked at, so no onset is given.", "At 633 nm, depending on the polarisation, it reflects 44% across c and 40% along c, a contrast of 3 points by the unrounded values.", "The absorption of a small sphere of it in water has no strong, clear peak between 0.5 and 5 eV, but rises to 52 μm² per μm³ by 5 eV. The sphere's plasmon needs ε₁ near −3.5 and a small ε₂.", "From 3.71 eV to 4.85 eV, ε₁ is negative for one polarisation and positive for another. But to count as hyperbolic it has to be larger in size than ε₂ in both, and no such range is 0.05 eV wide. Within that stretch it comes nearest at 4.56 eV, where ε is −2.5 + 9.8i across c and 3.8 + 13i along c.", "The remaining notes are on the crystal's structure and ground state.", "The ground state's bands, in r²SCAN+rVV10, touch or overlap only slightly, and that functional can close a real gap."]}, "run_times": {"this_property": ["r²SCAN+rVV10 single point with independent-particle optics (5 atoms, 450 k-points, 81 bands, k·p interpolation between the k-points): 80 s on 4 vCPUs (Intel Xeon)."]}}